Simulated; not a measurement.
{"formula": "Mg2Sc3CrS8", "space_group": "R-3m", "property": "band gap and magnetic moments under pressure", "method": {"name": "r²SCAN, from cells of slightly less and more volume with the shape and atoms relaxed, at 0 K", "program": "dft", "known_error": "In our tests of r²SCAN on nine mostly stiff crystals without moments, the gap's dE/d ln V was on average 1.0 eV from the measured one and its dE/dP 7 meV per GPa, though a soft crystal's error per GPa can be many times that, and those tests say nothing of a magnet's slopes."}, "notes": ["The remaining notes are on the crystal's structure and ground state.", "r²SCAN can choose the wrong magnetic order, or give one to a crystal that really has none."], "caution": "Some of these results are doubtful; see the notes after them.", "structure": {"cell": {"a": 7.471, "c": 18.196}, "sites": [["Mg", "6c", 0, 0, 0.3743], ["Sc", "9d", 0.5, 0, 0.5], ["Cr", "3a", 0, 0, 0], ["S", "6c", 0, 0, 0.242], ["S", "18h", 0.1523, 0.8477, 0.0817]], "relaxed_in": "r²SCAN", "starting_structure": "a calculated one from the Materials Project"}, "values": {"gap_slope_with_pressure_meV_per_GPa": 10.5, "gap_slope_with_log_volume_eV": -0.82, "least_direct_gap_slope_with_log_volume_eV": null, "log_moment_slope_with_log_volume": 0.28, "hydrostatic_bulk_modulus_GPa": 77.4}, "ground_state": {"method": "r²SCAN", "program": "dft", "energy_above_hull_meV_per_atom": 21, "band_gap_eV": 1.89, "magnetic_order": "antiferromagnetic"}, "notes_on_the_results": {"notes": ["With 2% less and more volume (steps of 0.02 in ln V), and the shape and atoms relaxed, in the same magnetic order, the pressure changes by +1.61 and −1.48 GPa, which is a bulk modulus of 77.4 GPa. Each 1% of volume changes a by 0.33% and c by 0.34%.", "The r²SCAN gap changes by +15 meV when squeezed and by −18 meV when stretched, so dE/d ln V is −0.82 eV and dE/dP is 10.5 meV per GPa.", "The least direct gap changes by −12 meV when squeezed and by +3 meV when stretched. Those make no single slope. The squeezed side alone gives a dE/d ln V of 0.61 eV and the stretched side 0.17, and neither counts as a result.", "The integral of the spin density's size, which is 0.26 μB per atom, changes by −0.54% when squeezed and by +0.58% when stretched, so d ln m/d ln V is 0.28.", "A slope of under 1 eV in the volume is within the method's error, so even its sign is unsure.", "The remaining notes are on the crystal's structure and ground state.", "Without a U, the gap in r²SCAN of a compound with moments on an open d shell can be several times too narrow."]}, "run_times": {"this_property": ["r²SCAN relaxation in a fixed cell, 5 runs (28 atoms, 64 k-points, spin-polarised): from 16 s (1 step) to 31 s (4 steps) on 16 vCPUs (AMD EPYC), summing to 1.8 min.", "r²SCAN single point with band energies, 3 runs (28 atoms, 64 k-points, bands at 8 k-points, spin-polarised): 13 to 16 s each on 16 vCPUs (AMD EPYC), summing to 42 s.", "Together these used 41 vCPU-minutes."]}}